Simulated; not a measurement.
{"formula": "CdGa2S4", "space_group": "I-4", "property": "Seebeck coefficient against doping and temperature", "of": {"carriers": "holes"}, "method": {"name": "Boltzmann equation at a constant relaxation time, on r²SCAN's bands with spin–orbit coupling", "program": "The DFT code and BoltzTraP2 26.3.1", "known_error": "In our only tests with gaps over 1 eV in r²SCAN, on three oxides and TiCoSb, whose gaps reach 2.2 eV, it fell short of all 14 measured coefficients, typically by a third."}, "notes": ["BoltzTraP2 interpolated the bands from 358 k-points that symmetry leaves distinct, and misses further points near the edges by about 2 meV.", "Each mass is that of one parabolic band with as many holes and the same conductivity or Seebeck coefficient.", "The values without an axis are for grains of all orientations side by side.", "While one sign of carrier conducts, the coefficient depends on how the relaxation time changes with energy, and not on its length. The second set of values has scattering in proportion to the density of states, which in doped crystals missed measurements by more, nearly always falling short, and sometimes had the wrong sign.", "Doping only moves the Fermi level in the static crystal's bands, which is crude at 10²¹ per cm³. Phonon drag and polarons are left out, and whether the crystal can be so doped or so heated isn't calculated.", "The remaining notes are on the crystal's structure and ground state.", "The gap in r²SCAN is typically 20 to 30% too narrow, by our tests."], "caution": "Some of these results are doubtful; see the notes after them.", "values": {"net_doping_per_cm3": [1e+18, 1e+19, 1e+20, 1e+21], "seebeck_coefficient_microvolt_per_K": {"300 K": [677, 479, 286, 118], "600 K": [770, 572, 375, 186], "900 K": [816, 618, 420, 225]}, "seebeck_coefficient_with_scattering_by_density_of_states_microvolt_per_K": {"300 K": [588, 391, 206, 62], "600 K": [702, 504, 308, 130], "900 K": [769, 570, 373, 187]}, "seebeck_coefficient_by_axis_microvolt_per_K": {"a": {"300 K": [672, 474, 281, 115], "600 K": [766, 568, 371, 183], "900 K": [814, 616, 418, 224]}, "c": {"300 K": [686, 488, 294, 122], "600 K": [776, 578, 381, 191], "900 K": [819, 620, 422, 227]}}, "conductivity_over_relaxation_time_1e18_per_ohm_m_s": {"300 K": [0.02, 0.2, 2.0, 18], "600 K": [0.016, 0.16, 1.5, 14], "900 K": [0.012, 0.12, 1.2, 11]}, "conductivity_over_relaxation_time_by_axis_1e18_per_ohm_m_s": {"a": {"300 K": [0.02, 0.2, 1.9, 17], "600 K": [0.014, 0.14, 1.4, 13], "900 K": [0.011, 0.11, 1.1, 10]}, "c": {"300 K": [0.022, 0.22, 2.2, 21], "600 K": [0.018, 0.18, 1.8, 16], "900 K": [0.014, 0.14, 1.4, 13]}}, "fermi_level_below_the_valence_band_top_eV": {"300 K": [-0.13, -0.07, -0.01, 0.08], "600 K": [-0.33, -0.22, -0.09, 0.04], "900 K": [-0.56, -0.38, -0.2, -0.01]}, "conductivity_mass_in_electron_masses": {"300 K": [1.4, 1.4, 1.4, 1.6], "600 K": [1.8, 1.8, 1.8, 2.0], "900 K": [2.3, 2.3, 2.3, 2.5]}, "seebeck_mass_in_electron_masses": {"300 K": [4.1, 4.1, 4.2, 4.4], "600 K": [4.3, 4.3, 4.3, 4.2], "900 K": [4.1, 4.1, 4.0, 4.0]}, "highest_power_factor_over_relaxation_time_1e10_W_per_m_K2_s": {"300 K": 26, "600 K": 48, "900 K": 57}, "doping_at_that_power_factor_per_cm3": {"300 K": 6e+20, "600 K": 1e+21, "900 K": 1e+21}, "seebeck_coefficient_at_that_power_factor_microvolt_per_K": {"300 K": 147, "600 K": 186, "900 K": 225}, "gap_of_these_bands_eV": 2.7}, "structure": {"cell": {"a": 5.6, "c": 10.198}, "sites": [["Cd", "2a", 0, 0, 0], ["Ga", "2b", 0, 0, 0.5], ["Ga", "2c", 0, 0.5, 0.25], ["S", "8g", 0.2332, 0.2271, 0.6354]], "relaxed_in": "r²SCAN", "starting_structure": "a measured one from the Crystallography Open Database"}, "ground_state": {"method": "r²SCAN", "program": "dft", "energy_above_hull_meV_per_atom": 0, "magnetic_order": "none"}, "notes_on_the_results": {"notes": ["The bands have a gap of 2.70 eV, against a gap of 2.73 eV without spin–orbit coupling.", "Within 0.3 eV of their top, the valence bands have maxima at Γ (one valley, shared by 2 bands) and at Γ (one valley, 0.09 eV lower).", "The highest power factor is sought among the dopings of 10¹⁷ to 10²¹ per cm³ that give the coefficient the carriers' own sign, and leave the Fermi level within 0.5 eV of the gap. At 600 and 900 K it is still rising at one of those limits.", "The remaining notes are on the crystal's structure and ground state.", "Learned potentials relaxed some other structures of this formula and put them higher, and DFT didn't calculate them, so one may still be lower."]}, "run_times": {"this_property": ["r²SCAN+SOC single point with band energies, 2 runs (7 atoms, 4×4×4 k-mesh): 9 s (bands at 39 k-points) and 24 s (bands at 130 k-points) on 16 vCPUs.", "r²SCAN+SOC single point with band energies (7 atoms, 4×4×4 k-mesh, bands at 217 k-points): 89 s on 4 vCPUs (AMD EPYC 9R45).", "BoltzTraP2, band interpolation and Boltzmann transport (7 atoms, 12 bands, 358 irreducible k-points): 7 s on 4 vCPUs (AMD EPYC).", "BoltzTraP2, band interpolation and search for valleys (7 atoms, 12 bands, 358 irreducible k-points): 4 s on 4 vCPUs (AMD EPYC).", "Together these used 15 vCPU-minutes."]}}